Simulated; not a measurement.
{"formula": "Co(N2H5)2(SO4)2", "space_group": "P-1", "property": "Bader charges", "method": {"name": "r²SCAN+U+rVV10 (U = 2.3 eV on Co), with Bader's analysis of the density", "program": "our DFT code", "known_error": "In our tests on over 100 crystals, our DFT code's and VASP's mean charges of an element differed by 0.01 e in the median, and by about 0.3 e at most, in perchlorates, where our DFT code's match a calculation with all the electrons."}, "notes": ["Sites are numbered by element in the order of the structure's list, and are given only where an element's atoms differ by 0.05 e or more.", "A Bader charge is not an oxidation state: in a salt it's usually smaller, and in an alloy it also counts how the atoms share the space.", "Our own script averages the atoms' charges, and gives any maximum of the density on a bond between two like atoms of a non-metal or metalloid to those atoms.", "The remaining notes are on the crystal's structure and ground state.", "In our tests on oxides, the gap in r²SCAN with a U missed measured ones by 0.5 eV on average, and was about as often too wide as too narrow.", "r²SCAN+U+rVV10 can choose the wrong magnetic order, or give one to a crystal that really has none."], "caution": "The crystal's structure or ground state is in some doubt; see the notes after the results.", "structure": {"cell": {"a": 5.322, "b": 5.729, "c": 7.25, "alpha": 92.91, "beta": 105.5, "gamma": 98.5}, "sites": [["Co", "1a", 0, 0, 0], ["N", "2i", 0.063, 0.8269, 0.2558], ["N", "2i", 0.2599, 0.6747, 0.2834], ["H", "2i", 0.1209, 0.941, 0.378], ["H", "2i", 0.108, 0.2774, 0.7376], ["H", "2i", 0.2126, 0.5471, 0.1701], ["H", "2i", 0.2778, 0.5972, 0.412], ["H", "2i", 0.4373, 0.7809, 0.2882], ["S", "2i", 0.3609, 0.7481, 0.7809], ["O", "2i", 0.1611, 0.7288, 0.8924], ["O", "2i", 0.3045, 0.529, 0.6491], ["O", "2i", 0.34, 0.9552, 0.668], ["O", "2i", 0.3708, 0.2333, 0.0844]], "relaxed_in": "r²SCAN+U+rVV10 (U = 2.3 eV on Co)", "starting_structure": "a calculated one from the Materials Cloud three-dimensional crystals database, as copied in the data set Massive Atomic Diversity"}, "values": {"mean_charges_e": {"Co": 1.45, "N": -0.8, "H": 0.5, "S": 4.07, "O": -1.42}, "charges_of_unlike_sites_e": {"H1": 0.45, "H2": 0.49, "H3": 0.51, "H4": 0.52, "H5": 0.53}, "mean_basin_volumes_Å3": {"Co": 9.4, "N": 11.0, "H": 2.5, "S": 3.6, "O": 15.3}}, "ground_state": {"method": "r²SCAN+U+rVV10", "program": "our DFT code", "energy_above_hull_meV_per_atom": 87, "magnetic_order": "antiferromagnetic"}, "notes_on_the_results": {"notes": ["The remaining notes are on the crystal's structure and ground state.", "One compound that might be among its lowest competing phases, Co₉S₈ (structure by analogy, space group C222, with 34 atoms in its primitive cell), went uncalculated, so the energy above the hull may be too low."]}, "run_times": {"this_property": ["Our DFT code, r²SCAN+U+rVV10 single point with Bader charges (50 atoms, 96 k-points, spin-polarised): 1.8 min on 16 vCPUs (AMD EPYC)."]}}